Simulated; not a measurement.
{"formula": "Li2ScIO6", "space_group": "R3", "property": "point defect", "of": {"defect": "Sc vacancy"}, "method": {"name": "r²SCAN supercell at one k-point, searched from several starting structures in PBEsol, corrected for its size, and set against HSE06's band edges", "program": "VASP 6.6.1, with our DFT code for the band edges and the permittivity, and pydefect 0.10.1 for the correction", "known_error": "This sort of defect wasn't checked systematically, but donors' levels deeper than 0.1 eV were 0.4 eV from measured ones on average, and anion vacancies' 0.6 eV, and localised holes were up to 0.8 eV too deep; formation energies were 0.5 eV off for Schottky and Frenkel pairs, nearly all in halides, and a like calculation of neutral oxygen vacancies was 0.8 eV off."}, "notes": ["Charges from +3 to −3 were calculated, in a supercell of 80 atoms whose images lie 10.2 Å apart. There, at one mean-value k-point, away from Γ, VASP relaxed 45 defect structures with PBEsol, and then, with r²SCAN, the best at each charge that the defect held. A relaxation stops, often at its first step in the second functional, once it is predicted to gain under 4 meV more in the first or 8 meV in the second, and that gain is counted. One that runs out of steps may have up to 50 meV left. The size correction (after Kumagai and Oba) uses a static permittivity of 13.2 to 19.9 by axis.", "At a charge of −1 or above, the vacancy's holes can bond the anions around it in many ways. So further starting structures brought those anions together, or moved one towards the empty site. The most promising new structures, if any, were also relaxed in r²SCAN, and count where it finds them clearly lower. A still lower one isn't ruled out.", "The remaining notes are on the crystal's structure and ground state.", "The gap in r²SCAN is typically 20 to 30% too narrow, by our tests."], "values": {"host_band_gap_eV": 4.67, "stable_charges": [3, 2, 1, -2, -3], "transition_levels": [{"charges": "+3/+2", "above_valence_band_eV": null, "below_conduction_band_eV": null}, {"charges": "+2/+1", "above_valence_band_eV": null, "below_conduction_band_eV": null}, {"charges": "+1/-2", "above_valence_band_eV": 1.5, "below_conduction_band_eV": 3.16}, {"charges": "-2/-3", "above_valence_band_eV": 1.78, "below_conduction_band_eV": 2.88, "kind": "hole localised at the defect"}], "formation_energy_with_fermi_level_at_valence_band_top_eV": {"+3": null, "+2": null, "+1": 3.06, "0": 4.7, "-2": 7.57, "-3": 9.36}, "formation_energy_with_fermi_level_in_mid_gap_eV": 2.36, "growth_for_these_energies": {"chemical_potentials_from_elements_at_0_K_eV": {"Sc": -9.38}, "in_equilibrium_with": ["I₂ gas at 1000 K and 1 bar", "solid Sc₂O₃ from the Materials Project", "solid Li₅IO₆ (structure by analogy)"]}, "unpaired_electrons": {"+3": 0, "+2": 1, "+1": 0, "-2": 1, "-3": 0}}, "structure": {"cell": {"a": 5.124, "c": 13.735}, "sites": [["Li", "3a", 0, 0, 0], ["Li", "3a", 0, 0, 0.4889], ["Sc", "3a", 0, 0, 0.2123], ["I", "3a", 0, 0, 0.706], ["O", "9b", 0.0116, 0.3794, 0.4465], ["O", "9b", 0.0502, 0.6836, 0.2892]], "relaxed_in": "r²SCAN", "starting_structure": "a calculated one from the Alexandria database"}, "ground_state": {"method": "r²SCAN", "program": "our DFT code", "energy_above_hull_meV_per_atom": 0, "magnetic_order": "none"}, "notes_on_the_results": {"notes": ["Aligned by the mean electrostatic potential, HSE06's valence-band top lies 0.84 eV below r²SCAN's, and its conduction-band bottom 0.44 eV above r²SCAN's, whose gap is 3.39 eV with the supercell's settings. These values leave out spin–orbit coupling, which hardly changes the ground state's gap. Unless it is said below, a deep level stays put while those edges move, so its depth changes by that edge's shift.", "The level (+1/−2) takes more than one electron at once (negative U), and there the charge 0 lies 0.14 eV higher and −1 lies 1.11 eV higher. At the level (−2/−3) the hole is localised on a single O (one with 1 I and 3 Li neighbours). Its energy is taken from the orbital that it empties, in the distorted cell with that orbital filled, since r²SCAN would spread it out, and moves with the valence-band top from r²SCAN to HSE06.", "At a charge of −3, one Li atom nearby moves 1.6 Å towards the site, and then has 6 O at 2.02 to 2.20 Å, while 3 other Li atoms move 1.1 Å towards the site. At a charge of +1, one O atom nearby moves 1.9 Å, and then has 2 O at 1.41 to 1.54 Å. At a charge of +2, with one unpaired electron and 79% of the atoms' spin on two O, one O atom nearby moves 1.9 Å, into the empty site, and then has 2 O at 1.32 to 1.40 Å. At a charge of +3, one O atom nearby moves 2.2 Å, into the empty site, and then has 2 O at 1.38 to 1.43 Å, while one other O atom moves 1.4 Å, and 4 atoms have between them formed 3 O–O bonds of 1.38 to 1.52 Å. At a charge of −2 the defect has the localised hole. 73% of its orbital is on one O, with 17% in all on two more O nearby. The first O's bond to I, of 1.81 Å, lengthens by 0.08 Å, and its 3 bonds to Li, of 1.85 to 2.09 Å, lengthen by between 0.05 and 0.45 Å. The O moves 0.24 Å relative to those neighbours.", "By these energies the crystal can't form from I₂ and O₂ at 1000 K and 1 bar (−1.06 eV for I and −1.10 eV for O), so the growth that needs the least of those gases is taken, whether or not it is the best.", "Where this defect's charge is +3, +2, +1 or −1, an atom has left its site, or a carrier lies some way off, so the defect has no clear centre. The size correction's point charge is then put at whichever of several places, among the defect's parts, makes the correction largest. One point charge describes so extended a defect only roughly, so those energies and their levels are less sure.", "By this method a hole also traps itself in the perfect crystal, by 0.80 eV, so no more than the rest of its depth binds it to the defect.", "With the Fermi level at the valence-band top, the formation energy is 7.17 eV at a charge of −1. By these runs that charge is never stable.", "With the Fermi level less than 1.55 eV below the conduction-band bottom its energy is below zero, so it would form until it had pushed the Fermi level back.", "The size correction reaches 1.8 eV, so the energy at a charge of −3 is less sure. By this method, the last hole at a charge of +3 is bound hardly more deeply, if at all, than one that traps itself in the perfect crystal, which gains 0.80 eV with its self-interaction avoided. So it may belong or pass to the host, and that charge may not be stable. Only the nearest neighbours are listed, so longer bonds may be left out. HSE06 often makes so wide a gap too narrow, by a few tenths of an eV or, in the widest, by over 2 eV, so levels may lie further from one edge or both than is given, and one just inside the true gap may be missed. The edges' error also passes into the formation energies of charged states, and of those with a shallow or localised carrier.", "At one or more charges, the potentials at the distant atoms, on which the correction for the supercell's size is aligned, disagree among themselves. So that correction is unusually uncertain there, and the values that it's likeliest to spoil aren't given."]}, "run_times": {"this_property": ["Our DFT code, r²SCAN single point (10 atoms, 98 k-points): 10 s on 4 vCPUs (Intel Xeon).", "Our DFT code, HSE06 single point with band energies (10 atoms, 4×4×4 k-mesh, bands at 1 k-point): 15 s on 16 vCPUs (Intel Xeon).", "Our DFT code, r²SCAN single point with band energies (10 atoms, 6×6×6 k-mesh, bands at 4 k-points): 16 s on 4 vCPUs (Intel Xeon).", "Our DFT code, r²SCAN DFPT Γ-point phonons, permittivity and Born charges with their ground state (10 atoms, 98 k-points, further k-points of its own for the field's response): 22 s on 16 vCPUs (Intel Xeon).", "pydefect, finite-size charge corrections, 56 runs: 2 to 4 s each on 4 vCPUs (AMD EPYC), summing to 2.1 min.", "Its runs, timed or not, include those on the perfect crystal, and any on an element, but not those behind its hull of competing phases."]}}